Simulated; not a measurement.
{"series": "β-hydride elimination, as the top layers change (reaction: C(CH₃)₃* → H* + CH₂C(CH₃)₂(g); crystal: Si; face: (001)-2×1; cover of the other sites: none; site: the two atoms of one dimer; other atom's group: H)", "what_changes": "the top layers", "about": "These values are gathered from the members' own records, and the series may have further members that aren't given here. A pair of members is compared in the methods that have both. The methods disagree on it if two put it in opposite orders, each by more than any stated margin, and it's otherwise too close to tell if one is within that margin. Signs are counted likewise. A percentage is null where the mean size is within the margin. Agreement between methods doesn't show that they're right.", "quantities": [{"quantity": "the barrier from the lowest earlier minimum on the surface to the saddle, in eV", "methods_and_checks": ["Plane-wave PAW DFT on slabs in the DFT code, with no zero-point terms. A learned potential proposed the structures, r²SCAN+rVV10 converged them, and any other method is a single point on those. Too few measurements were found to check this sort of step. Against 2 barriers to ethylene's leaving from ethyl groups on Si(001), with and without Ge, with zero-point terms added and the lowest of our mechanisms for each, r²SCAN+rVV10 was off by 0.06 eV on average (3% of their mean size), and too high in 1. On the same structures the error was 0.17 eV (9%) in HSE06-D3(BJ), 0.16 eV (8%) in rev-vdW-DF2, 0.59 eV (31%) in RPBE. Both references rest on desorption peaks with an assumed prefactor, and are uncertain by about 15%. RPBE has no dispersion term, so can put a state that dispersion binds, as it does a large adsorbed molecule, far too high. The methods' agreement is therefore also counted without it."], "members": [{"member": "the crystal's own, at the two atoms of one dimer (Si–C(CH₃)₃ and Si–H)", "note": "Its own record lists a doubt.", "r²SCAN+rVV10": 1.91, "HSE06-D3(BJ)": 2.11, "rev-vdW-DF2": 1.8, "RPBE": 1.89}, {"member": "with its top layer of Ge, at the two atoms of one dimer (Ge–C(CH₃)₃ and Ge–H)", "note": "Its own record lists a doubt.", "r²SCAN+rVV10": 1.9, "HSE06-D3(BJ)": 2.06, "rev-vdW-DF2": 1.78, "RPBE": 1.87}], "agreement": {"margin": 0.03, "all methods but RPBE": {"on_each_member's_sign": {"agree": 2, "disagree": 0}, "on_each_pair's_order": {"agree": 0, "disagree": 0, "too_close_to_tell": 1}}, "all methods": {"on_each_member's_sign": {"agree": 2, "disagree": 0}, "on_each_pair's_order": {"agree": 0, "disagree": 0, "too_close_to_tell": 1}}, "HSE06-D3(BJ) against r²SCAN+rVV10": {"on_each_member's_sign": {"agree": 2, "disagree": 0}, "on_each_pair's_order": {"agree": 0, "disagree": 0, "too_close_to_tell": 1}, "mean_difference": 0.18, "mean_absolute_difference_as_percent_of_the_mean_size": 9.4, "mean_absolute_difference_in_changes_between_members_as_percent_of_their_mean_size": null}, "rev-vdW-DF2 against r²SCAN+rVV10": {"on_each_member's_sign": {"agree": 2, "disagree": 0}, "on_each_pair's_order": {"agree": 0, "disagree": 0, "too_close_to_tell": 1}, "mean_difference": -0.115, "mean_absolute_difference_as_percent_of_the_mean_size": 6.0, "mean_absolute_difference_in_changes_between_members_as_percent_of_their_mean_size": null}, "RPBE against r²SCAN+rVV10": {"on_each_member's_sign": {"agree": 2, "disagree": 0}, "on_each_pair's_order": {"agree": 0, "disagree": 0, "too_close_to_tell": 1}, "mean_difference": -0.025, "mean_absolute_difference_as_percent_of_the_mean_size": 1.3, "mean_absolute_difference_in_changes_between_members_as_percent_of_their_mean_size": null}}}, {"quantity": "the largest rise on the whole way from the reactants to the products, any desorption included, in eV", "methods_and_checks": ["Plane-wave PAW DFT on slabs in the DFT code, with no zero-point terms. A learned potential proposed the structures, r²SCAN+rVV10 converged them, and any other method is a single point on those. Too few measurements were found to check this sort of step. Against 2 barriers to ethylene's leaving from ethyl groups on Si(001), with and without Ge, with zero-point terms added and the lowest of our mechanisms for each, r²SCAN+rVV10 was off by 0.06 eV on average (3% of their mean size), and too high in 1. On the same structures the error was 0.17 eV (9%) in HSE06-D3(BJ), 0.16 eV (8%) in rev-vdW-DF2, 0.59 eV (31%) in RPBE. Both references rest on desorption peaks with an assumed prefactor, and are uncertain by about 15%. RPBE has no dispersion term, so can put a state that dispersion binds, as it does a large adsorbed molecule, far too high. The methods' agreement is therefore also counted without it."], "members": [{"member": "the crystal's own, at the two atoms of one dimer (Si–C(CH₃)₃ and Si–H)", "note": "Its own record lists a doubt.", "r²SCAN+rVV10": 1.91, "HSE06-D3(BJ)": 2.11, "rev-vdW-DF2": 1.85, "RPBE": 1.89}, {"member": "with its top layer of Ge, at the two atoms of one dimer (Ge–C(CH₃)₃ and Ge–H)", "note": "Its own record lists a doubt.", "r²SCAN+rVV10": 1.9, "HSE06-D3(BJ)": 2.06, "rev-vdW-DF2": 1.94, "RPBE": 1.87}], "agreement": {"margin": 0.03, "all methods but RPBE": {"on_each_member's_sign": {"agree": 2, "disagree": 0}, "on_each_pair's_order": {"agree": 0, "disagree": 1}}, "all methods": {"on_each_member's_sign": {"agree": 2, "disagree": 0}, "on_each_pair's_order": {"agree": 0, "disagree": 1}}, "HSE06-D3(BJ) against r²SCAN+rVV10": {"on_each_member's_sign": {"agree": 2, "disagree": 0}, "on_each_pair's_order": {"agree": 0, "disagree": 0, "too_close_to_tell": 1}, "mean_difference": 0.18, "mean_absolute_difference_as_percent_of_the_mean_size": 9.4, "mean_absolute_difference_in_changes_between_members_as_percent_of_their_mean_size": null}, "rev-vdW-DF2 against r²SCAN+rVV10": {"on_each_member's_sign": {"agree": 2, "disagree": 0}, "on_each_pair's_order": {"agree": 0, "disagree": 0, "too_close_to_tell": 1}, "mean_difference": -0.01, "mean_absolute_difference_as_percent_of_the_mean_size": 2.6, "mean_absolute_difference_in_changes_between_members_as_percent_of_their_mean_size": null}, "RPBE against r²SCAN+rVV10": {"on_each_member's_sign": {"agree": 2, "disagree": 0}, "on_each_pair's_order": {"agree": 0, "disagree": 0, "too_close_to_tell": 1}, "mean_difference": -0.025, "mean_absolute_difference_as_percent_of_the_mean_size": 1.3, "mean_absolute_difference_in_changes_between_members_as_percent_of_their_mean_size": null}}}, {"quantity": "the reaction energy, in eV", "methods_and_checks": ["Plane-wave PAW DFT on slabs in the DFT code, with no zero-point terms. A learned potential proposed the structures, r²SCAN+rVV10 converged them, and any other method is a single point on those. Too few measurements were found to check this sort of step. Against 2 barriers to ethylene's leaving from ethyl groups on Si(001), with and without Ge, with zero-point terms added and the lowest of our mechanisms for each, r²SCAN+rVV10 was off by 0.06 eV on average (3% of their mean size), and too high in 1. On the same structures the error was 0.17 eV (9%) in HSE06-D3(BJ), 0.16 eV (8%) in rev-vdW-DF2, 0.59 eV (31%) in RPBE. Both references rest on desorption peaks with an assumed prefactor, and are uncertain by about 15%. RPBE has no dispersion term, so can put a state that dispersion binds, as it does a large adsorbed molecule, far too high. The methods' agreement is therefore also counted without it."], "members": [{"member": "the crystal's own, at the two atoms of one dimer (Si–C(CH₃)₃ and Si–H)", "note": "Its own record lists a doubt.", "r²SCAN+rVV10": 1.57, "HSE06-D3(BJ)": 1.69, "rev-vdW-DF2": 1.48, "RPBE": 0.66}, {"member": "with its top layer of Ge, at the two atoms of one dimer (Ge–C(CH₃)₃ and Ge–H)", "note": "Its own record lists a doubt.", "r²SCAN+rVV10": 1.53, "HSE06-D3(BJ)": 1.64, "rev-vdW-DF2": 1.42, "RPBE": 0.6}], "agreement": {"margin": 0.03, "all methods but RPBE": {"on_each_member's_sign": {"agree": 2, "disagree": 0}, "on_each_pair's_order": {"agree": 1, "disagree": 0}}, "all methods": {"on_each_member's_sign": {"agree": 2, "disagree": 0}, "on_each_pair's_order": {"agree": 1, "disagree": 0}}, "HSE06-D3(BJ) against r²SCAN+rVV10": {"on_each_member's_sign": {"agree": 2, "disagree": 0}, "on_each_pair's_order": {"agree": 1, "disagree": 0}, "mean_difference": 0.115, "mean_absolute_difference_as_percent_of_the_mean_size": 7.4, "mean_absolute_difference_in_changes_between_members_as_percent_of_their_mean_size": 25.0}, "rev-vdW-DF2 against r²SCAN+rVV10": {"on_each_member's_sign": {"agree": 2, "disagree": 0}, "on_each_pair's_order": {"agree": 1, "disagree": 0}, "mean_difference": -0.1, "mean_absolute_difference_as_percent_of_the_mean_size": 6.5, "mean_absolute_difference_in_changes_between_members_as_percent_of_their_mean_size": 50.0}, "RPBE against r²SCAN+rVV10": {"on_each_member's_sign": {"agree": 2, "disagree": 0}, "on_each_pair's_order": {"agree": 1, "disagree": 0}, "mean_difference": -0.92, "mean_absolute_difference_as_percent_of_the_mean_size": 59.4, "mean_absolute_difference_in_changes_between_members_as_percent_of_their_mean_size": 50.0}}}]}